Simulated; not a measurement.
{"material": "amorphous SiO₂/largely crystalline HfO₂ with an oxide layer of 75% Sn and 25% Sc", "family": "dipole layers between amorphous silica and largely crystalline hafnia", "design": {"dopant": "Sc", "codopant": "Sn", "share": 75}, "added_cations_1e14_per_cm2": {"Sc": 1.81, "Sn": 5.44}, "method": "Learned potentials made this structure. NEP89 quenched the two films, and PET-MAD relaxed them, and then, with every mass set to 25 u, melted the middle of the stack at 5000 K, held it at 3200 K for 4.5 ps, cooled it to 1400 K in 9 ps and then to 100 K, and relaxed it. r²SCAN at 500 eV (PAW, Γ point, dipole correction) then relaxed it for up to 12 steps, towards 0.12 eV/Å. Atoms tagged 0 stayed where the potentials put them, and those tagged 2 moved as one body. The undoped stacks' and crystalline oxides' values were calculated beforehand in the DFT code, with the same PAW files. A threshold shift is the vacuum step of a blank, which is the same stack with a layer of HfO₂, less this stack's.", "check_against_measurements": "This method missed its check: for six elements, differences between mean shifts were 0.32 V off, where 0.25 was allowed and predicting no change gives 0.44. That supports a large change's direction, and not its size. The other quantities are unchecked. Measured with Sc alone, in other stacks: −0.05 V for a whole film of its oxide, with fixed charge taken out (Adachi et al., ECS Transactions 11(4), 157, 2007). No measured shift was compared for Sn.", "limits": "There is no silicon channel, gate metal or fixed charge, and the layer was put at the interface by hand. The potentials have no explicit long-range electrostatics. PET-MAD's energies favour large dipoles more than r²SCAN's do, so it probably exaggerates differences between layers. The slab's free faces can set its gap. The melt's height is fixed by an assumed volume for each oxide, which the added thickness mostly repeats.", "note": "This is one small glass. Its step scatters from glass to glass by 0.6 to 1.2 V, depending on the layer, so only the mean of many is a prediction. A state's shares are as the DFT code divides it among the atoms, and another division would give other shares.", "zero_of_the_shifts": "The blank only adds HfO₂ to HfO₂, which should shift nothing, yet its vacuum step lies 0.26 ± 0.05 V from that of the stack with no layer, for an unknown cause. So the zero of these shifts is unsure by about that much, and those from the blank were mostly more negative than the measured ones. This layer's mean shift is negative from the blank and positive from the stack with no layer, so the calculation doesn't show which way it moves a threshold.", "threshold_shift_of_all_cells_V": {"mean": -0.063, "standard_error": 0.071, "cells": 120, "mean_from_the_stack_with_no_layer": 0.221}, "r2SCAN": {"vacuum_step_hafnia_less_silica_eV": -2.781, "slab_gap_eV": 1.963, "highest_filled_state_shares": {"O": 0.96, "Si": 0.04, "Hf": 0.0, "Sn": 0.0, "Sc": 0.0}, "lowest_empty_state_shares": {"O": 0.57, "Si": 0.01, "Hf": 0.05, "Sn": 0.34, "Sc": 0.04}, "threshold_shift_V": 1.257, "largest_force_left_eV_per_angstrom": 0.059, "dopants": {"Sc": {"effective_coordination_number": 5.23, "oxygen_bond_angstrom": 2.104, "share_of_its_oxygens_on_Si": 0.42, "share_of_its_oxygens_on_Hf": 0.67}, "Sn": {"effective_coordination_number": 4.53, "oxygen_bond_angstrom": 2.007, "share_of_its_oxygens_on_Si": 0.43, "share_of_its_oxygens_on_Hf": 0.39}}, "Si_O_Si_bridges": 41, "oxygens_on_one_Si": 14, "O_O_bonds": 0}, "structure_from_the_learned_potentials": {"cell_angstrom": [10.5, 10.5, 29.0], "elements": "O Si Si O O O Si O O O O Si O Si Si O Si Si O O O Si Si O O O O O O O O O Si O O O Si Si O O O Si O O O O Si O Si O Si O O O O Si O O Si Si O O Si Si O O Si O Si O O O Hf O O Hf O O Hf O O O Hf Hf Hf O O Hf O O Hf O O Hf O O O Hf O O O O O O Hf Hf O O O O O O O O O O O Hf Hf O O O O O O Hf Hf O O Hf O O Hf Hf Hf O O O O Hf O Hf Hf Hf Sn O Sn O Sc O O Sc O O O O Sn O O O Sn O O O Sn Sn O", "tags": "11011110011110101111101110110111100101000000001100000110011111001001000012212211222112212211122211111112211121121222122111212212221122222111122111111111111111111111111", "positions_angstrom": [[1.532, 2.652, 9.626], [1.41, 7.798, 9.23], [0.545, 3.571, 8.776], [2.433, 8.416, 14.802], [10.265, 4.374, 9.943], [7.908, 2.749, 12.083], [3.875, 2.197, 11.486], [4.433, 6.752, 5.189], [5.133, 9.379, 5.685], [8.562, 0.325, 12.273], [4.827, 5.437, 9.386], [9.912, 5.907, 10.363], [8.847, 9.192, 10.308], [8.955, 9.348, 6.826], [5.151, 8.598, 11.743], [5.259, 4.156, 5.245], [8.929, 8.334, 15.536], [7.737, 9.97, 11.176], [10.2, 7.797, 16.466], [4.561, 1.626, 10.091], [8.681, 5.211, 11.742], [8.358, 6.497, 8.079], [4.008, 8.155, 14.528], [6.347, 4.711, 12.616], [2.411, 1.454, 11.628], [4.256, 7.725, 7.626], [8.521, 6.458, 9.687], [0.22, 6.499, 11.717], [6.817, 6.023, 8.003], [4.748, 1.64, 12.754], [3.639, 2.445, 16.224], [9.27, 1.889, 14.273], [5.367, 0.296, 9.547], [9.848, 2.943, 7.802], [9.446, 10.3, 8.04], [4.557, 9.011, 13.242], [4.066, 5.213, 5.623], [0.998, 1.809, 10.93], [5.896, 3.523, 7.655], [5.955, 1.586, 5.73], [10.474, 4.151, 5.512], [6.244, 3.152, 6.109], [1.408, 8.662, 7.863], [2.59, 8.597, 5.622], [10.284, 9.016, 5.9], [8.441, 7.936, 7.399], [7.41, 4.175, 11.55], [10.474, 0.825, 10.174], [6.064, 0.06, 6.343], [7.864, 3.404, 5.923], [1.165, 8.214, 6.33], [2.559, 4.74, 5.175], [1.379, 4.453, 7.679], [6.889, 0.388, 10.122], [0.876, 9.033, 10.126], [1.242, 4.994, 6.127], [0.971, 6.608, 6.158], [2.751, 6.914, 9.433], [9.074, 1.806, 12.694], [10.081, 9.915, 9.555], [6.76, 8.882, 11.871], [6.948, 4.113, 9.999], [9.262, 3.897, 6.587], [3.867, 6.323, 8.416], [4.715, 9.507, 10.408], [5.434, 0.229, 7.843], [4.122, 8.143, 6.028], [0.299, 6.671, 9.175], [6.134, 4.733, 8.717], [9.126, 5.378, 7.229], [7.634, 10.082, 6.186], [3.843, 5.244, 7.222], [3.78, 2.318, 18.465], [5.552, 7.659, 22.008], [5.55, 10.382, 21.814], [0.567, 2.274, 18.436], [9.051, 7.658, 22.006], [7.303, 5.172, 23.769], [0.106, 7.625, 18.633], [7.07, 3.644, 19.959], [9.054, 10.382, 21.815], [0.3, 2.731, 23.819], [9.051, 3.879, 23.396], [8.914, 4.454, 19.848], [7.015, 2.244, 18.33], [3.8, 5.173, 23.769], [9.049, 2.408, 22.006], [4.139, 7.611, 18.13], [3.8, 7.981, 23.821], [7.301, 2.731, 23.825], [9.137, 10.5, 19.404], [2.044, 8.263, 18.011], [0.009, 2.349, 12.098], [9.052, 9.128, 23.398], [0.302, 7.98, 23.821], [0.302, 10.423, 23.772], [9.005, 2.541, 18.951], [2.0, 5.044, 19.574], [7.585, 7.763, 16.302], [4.13, 6.546, 14.202], [8.845, 5.533, 18.031], [3.821, 9.016, 19.683], [5.99, 8.702, 18.42], [0.3, 5.173, 23.769], [2.052, 3.878, 23.396], [7.4, 7.09, 18.248], [7.636, 2.727, 16.548], [3.716, 6.349, 19.892], [7.301, 10.421, 23.772], [3.849, 1.036, 20.201], [5.294, 0.918, 18.121], [9.053, 5.132, 21.812], [3.662, 3.772, 19.962], [2.052, 10.381, 21.814], [5.552, 5.133, 21.813], [5.552, 2.408, 22.009], [3.351, 6.153, 16.908], [5.552, 3.879, 23.396], [7.301, 6.544, 22.296], [0.908, 5.851, 17.801], [1.363, 5.26, 15.266], [0.365, 6.38, 20.187], [2.052, 2.407, 22.007], [7.265, 0.774, 20.158], [3.801, 2.732, 23.822], [3.801, 1.292, 22.297], [5.419, 4.861, 19.694], [7.302, 7.98, 23.823], [2.05, 5.132, 21.813], [2.051, 9.128, 23.397], [0.415, 3.816, 19.841], [7.348, 6.198, 20.134], [0.3, 6.543, 22.295], [5.552, 9.129, 23.398], [0.3, 1.292, 22.296], [2.051, 7.659, 22.005], [3.801, 10.422, 23.773], [5.996, 0.709, 15.276], [10.413, 2.946, 16.617], [2.104, 10.108, 19.704], [5.386, 3.526, 18.105], [7.3, 1.293, 22.298], [3.801, 6.544, 22.295], [5.465, 10.237, 19.734], [9.584, 6.123, 13.26], [9.203, 7.874, 14.02], [4.526, 5.369, 12.616], [8.727, 8.49, 18.892], [1.721, 7.25, 16.117], [4.731, 8.5, 16.023], [4.783, 7.043, 11.538], [6.463, 9.747, 16.449], [3.726, 3.826, 11.596], [0.356, 1.083, 20.164], [5.631, 6.169, 18.136], [9.06, 5.14, 14.854], [3.074, 4.41, 15.969], [10.183, 0.549, 17.645], [8.532, 9.902, 15.502], [4.3, 4.044, 14.376], [8.986, 1.315, 16.114], [2.199, 0.997, 18.263], [7.734, 0.33, 17.765], [0.36, 9.177, 19.846], [10.156, 4.886, 16.446], [4.887, 2.114, 14.63], [2.222, 3.672, 17.911]]}, "structure_after_r2SCAN": {"cell_angstrom": [10.5, 10.5, 29.0], "elements": "O Si Si O O O Si O O O O Si O Si Si O Si Si O O O Si Si O O O O O O O O O Si O O O Si Si O O O Si O O O O Si O Si O Si O O O O Si O O Si Si O O Si Si O O Si O Si O O O Hf O O Hf O O Hf O O O Hf Hf Hf O O Hf O O Hf O O Hf O O O Hf O O O O O O Hf Hf O O O O O O O O O O O Hf Hf O O O O O O Hf Hf O O Hf O O Hf Hf Hf O O O O Hf O Hf Hf Hf Sn O Sn O Sc O O Sc O O O O Sn O O O Sn O O O Sn Sn O", "tags": "11011110011110101111101110110111100101000000001100000110011111001001000012212211222112212211122211111112211121121222122111212212221122222111122111111111111111111111111", "positions_angstrom": [[1.524, 2.605, 9.571], [1.369, 7.749, 9.191], [0.545, 3.571, 8.776], [2.058, 8.598, 14.501], [10.25, 4.34, 9.943], [7.806, 2.87, 12.187], [3.785, 2.355, 11.297], [4.433, 6.752, 5.189], [5.133, 9.379, 5.685], [8.509, 0.441, 12.18], [4.828, 5.442, 9.4], [9.925, 5.884, 10.295], [8.693, 9.261, 10.271], [8.955, 9.348, 6.826], [5.03, 8.783, 11.617], [5.259, 4.156, 5.245], [8.572, 8.415, 15.163], [7.627, 10.107, 11.125], [9.814, 7.948, 16.164], [4.449, 1.785, 9.905], [8.648, 5.241, 11.688], [8.358, 6.497, 8.079], [3.616, 8.272, 14.216], [6.194, 4.87, 12.471], [2.391, 1.53, 11.621], [4.256, 7.725, 7.626], [8.543, 6.507, 9.681], [0.269, 6.455, 11.632], [6.817, 6.023, 8.003], [4.787, 1.904, 12.504], [3.26, 2.562, 15.825], [9.387, 1.889, 14.137], [5.299, 0.442, 9.478], [9.848, 2.943, 7.802], [9.446, 10.3, 8.04], [4.281, 9.169, 13.043], [4.066, 5.213, 5.623], [0.978, 1.804, 10.885], [5.896, 3.523, 7.655], [5.955, 1.586, 5.73], [10.474, 4.151, 5.512], [6.244, 3.152, 6.109], [1.408, 8.662, 7.863], [2.59, 8.597, 5.622], [10.284, 9.016, 5.9], [8.441, 7.936, 7.399], [7.342, 4.262, 11.535], [10.514, 0.736, 10.204], [6.064, 0.06, 6.343], [7.864, 3.404, 5.923], [1.165, 8.214, 6.33], [2.559, 4.74, 5.175], [1.379, 4.453, 7.679], [6.793, 0.568, 10.11], [0.726, 8.896, 10.127], [1.242, 4.994, 6.127], [0.971, 6.608, 6.158], [2.732, 6.899, 9.429], [9.036, 1.906, 12.579], [10.01, 9.874, 9.558], [6.605, 9.112, 11.887], [6.956, 4.103, 9.976], [9.262, 3.897, 6.587], [3.867, 6.323, 8.416], [4.602, 9.684, 10.309], [5.434, 0.229, 7.843], [4.122, 8.143, 6.028], [0.308, 6.58, 9.067], [6.134, 4.733, 8.717], [9.126, 5.378, 7.229], [7.634, 10.082, 6.186], [3.843, 5.244, 7.222], [3.403, 2.419, 18.034], [5.16, 7.744, 21.602], [5.159, 10.468, 21.408], [0.202, 2.364, 18.066], [8.66, 7.744, 21.6], [6.912, 5.258, 23.363], [-0.292, 7.74, 18.281], [6.678, 3.751, 19.562], [8.662, 10.467, 21.409], [-0.091, 2.817, 23.413], [8.66, 3.965, 22.99], [8.535, 4.531, 19.468], [6.638, 2.355, 17.93], [3.409, 5.258, 23.363], [8.658, 2.493, 21.6], [3.762, 7.732, 17.713], [3.409, 8.066, 23.415], [6.91, 2.816, 23.418], [8.749, 10.591, 19.044], [1.643, 8.391, 17.66], [-0.054, 2.451, 11.956], [8.661, 9.214, 22.992], [-0.089, 8.066, 23.415], [-0.089, 10.509, 23.366], [8.617, 2.622, 18.585], [1.627, 5.152, 19.168], [7.222, 7.824, 15.916], [3.652, 6.682, 13.816], [8.465, 5.638, 17.7], [3.446, 9.119, 19.271], [5.635, 8.808, 18.045], [-0.091, 5.259, 23.363], [1.661, 3.964, 22.99], [7.008, 7.19, 17.865], [7.256, 2.802, 16.134], [3.325, 6.435, 19.527], [6.91, 10.507, 23.365], [3.46, 1.132, 19.795], [4.923, 1.029, 17.73], [8.662, 5.218, 21.406], [3.276, 3.858, 19.548], [1.661, 10.467, 21.408], [5.161, 5.218, 21.407], [5.161, 2.493, 21.603], [2.92, 6.272, 16.536], [5.161, 3.965, 22.99], [6.91, 6.629, 21.89], [0.527, 5.98, 17.432], [0.933, 5.394, 14.862], [-0.027, 6.466, 19.804], [1.661, 2.493, 21.6], [6.868, 0.876, 19.762], [3.41, 2.817, 23.416], [3.41, 1.378, 21.891], [5.024, 4.961, 19.288], [6.911, 8.066, 23.417], [1.659, 5.218, 21.407], [1.66, 9.214, 22.991], [0.045, 3.915, 19.439], [6.938, 6.304, 19.747], [-0.091, 6.628, 21.889], [5.161, 9.215, 22.992], [-0.091, 1.378, 21.89], [1.66, 7.745, 21.599], [3.41, 10.508, 23.366], [5.694, 0.821, 14.985], [10.018, 3.066, 16.333], [1.714, 10.188, 19.286], [5.014, 3.639, 17.697], [6.909, 1.379, 21.892], [3.41, 6.629, 21.889], [5.074, 10.345, 19.332], [9.591, 6.16, 13.144], [9.006, 7.947, 13.693], [4.378, 5.533, 12.308], [8.327, 8.594, 18.524], [1.302, 7.403, 15.755], [4.332, 8.566, 15.735], [4.781, 7.221, 11.354], [6.105, 9.813, 16.069], [3.513, 3.972, 11.405], [-0.021, 1.172, 19.78], [5.232, 6.284, 17.741], [8.655, 5.33, 14.644], [2.696, 4.545, 15.56], [9.817, 0.611, 17.304], [8.126, 9.967, 15.122], [4.132, 4.269, 14.167], [8.608, 1.343, 15.802], [1.824, 1.096, 17.864], [7.368, 0.432, 17.384], [-0.033, 9.272, 19.505], [9.773, 4.976, 16.163], [4.707, 2.338, 14.383], [1.853, 3.8, 17.494]]}, "run_times": ["melt and quench of 2 cells with the learned potential PET-MAD, 64 runs (167 atoms): 2,119 to 5,516 s each on 4 vCPUs (AMD EPYC, Intel Xeon).", "r²SCAN relaxation, 127 runs (167 atoms): 116 to 1,240 s each on 16 vCPUs (AMD EPYC, Intel Xeon).", "HSE06 single point, 4 runs (167 atoms): 439 to 842 s each on 16 vCPUs (AMD EPYC, Intel Xeon)."]}